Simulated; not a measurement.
{"what": "The least recoil energy that knocks Hf off a surface, as in sputtering and in the ion step of plasma atomic layer etching", "surface": "bare amorphous HfO₂, then modified (added HBr: 3 in the cell, or 2.5 per nm²)", "kick": "It's given to the Hf atom, along the outward normal.", "series": "Other records change the material, its ending, the modifier, its coverage, the kicked atoms or the angle.", "method": "Born–Oppenheimer molecular dynamics in plane-wave PAW DFT, with r²SCAN in VASP, a cutoff of 400 eV and no dipole correction. It has Γ alone, Gaussian smearing of 0.08 eV, whose free energy it follows, and the PAW files Br, H, Hf_pv and O.", "search": "The kicked atoms are given one common velocity, and the rest start still, at 0 K. Velocity Verlet moves them on VASP's forces, with no thermostat and a time step that keeps each move under about 0.1 Å. As bonds stretch, the electrons are solved again from spin-polarised starts, and a lower state is taken. A trial near the threshold then goes back to about where that state became the lower. The energy that it still gains is added to the outward motion of the kicked atoms and their ligands. A trial ends once the leading atom has turned back, or has come clear, with whatever it carries, by 2.5 Å more than the covalent radii's sum and at least 4 Å, or by 0.8 Å less once it's over the whole slab and pulled by under 0.2 eV/Å. One that does neither in 1.6 ps or 700 steps, or that nears the slab's next image, counts as not leaving. One that is clear counts as leaving if it has energy to spare. That is its kinetic energy along the normal, less the binding that remains and the numerical drift of the total energy, of which a hot molecule, or one with atoms that weren't kicked, is charged only its rise's share. The binding comes from the slab and the fragment calculated apart, each neutral and as it stands. Kicks are tried until one that takes it off and one that doesn't lie within 6%. That assumes that a stronger kick never does less, which can fail where the atom runs into others or can take them with it. Where that seemed likely, a weaker kick was tried too.", "limits": "This is one site and one direction, and counts only the first flight. What leaves is taken to be neutral, and the electrons stay in their lowest state that was found. Their total spin is free to change, which a real flight may be too quick for, and would then cost more. There are no vibrations, which would spread the threshold, and no spin–orbit coupling, which would lower it for a heavy open-shell atom. It isn't the ion energy at which sputtering begins, since an ion passes on only part of its energy, and that has to be turned outwards.", "check_against_measurements": "Three thresholds in r²SCAN were checked against electron-beam damage. A threshold's largest part is the energy to free an atom, which was checked by 24 elements' cohesive energies, without zero-point or spin–orbit terms. In r²SCAN those are a mean of 0.36 eV (6%) off, and the differences between elements 0.51 eV (25%), of which 94% have the right sign. The three thresholds meet the marks that were set beforehand, and those differences miss theirs, of 20%. Neither check has a surface of this sort, so it's unchecked.", "slab": "Hf₂₈Br₃H₉O₅₉, over 119 Å². The slab was cut from a glass that the learned potential PET-MAD-S 1.6 quenched from the melt, and that r²SCAN+rVV10 relaxed to zero stress. Its lower part is held, and carries three split water molecules. That potential placed the water, and annealed the slab, and r²SCAN+rVV10 then chose among several forms. Of the surface before its modification: This is one patch of 1.2 nm² of one glass, whose sites differ from each other and from other patches'. The modified layer is the lowest, in r²SCAN+rVV10 in our DFT code, of those that learned potentials proposed after 5,432 trial structures. A plasma leaves a layer that is less ordered, and often thicker. Its lattice is r²SCAN+rVV10's, from our DFT code. Its free atoms were relaxed in r²SCAN in VASP, to a largest force of 0.03 eV/Å.", "threshold_in_r²SCAN": {"eV": 17.9, "between_eV": [17.41, 18.37], "found": "as the middle of those two kicks, to within 2.7%", "the_Hf_leaves_just_above_it_as": "HfBrO(OH)"}, "the_kicked_atoms": {"about": "In r²SCAN, before the kick. Bonds are judged by distance, up to 1.25 times the covalent radii's sum, but none is counted between a compound's cations, and only one for an H on a non-metal. Bader's charges scatter by about 0.1 e between like atoms.", "kicked_mass_Da": 178.5, "depth_of_the_Hf_under_the_highest_atom_Å": 1.75, "bonds_to_the_rest_Å": {"Hf–O": [1.93, 1.97, 2.08, 2.19, 2.3], "Hf–Br": [2.95, 3.37]}, "in_the_way": "Going straight, a kicked Hf would pass 2.39 Å from Br 94. They're 2.95 Å apart at rest, and their covalent radii sum to 2.95. That atom is carried off too.", "Bader_charges_e": {"the_kicked_Hf": 2.55, "mean_of_the_atoms_that_hold_it": {"Br": -0.66, "O": -1.31}}, "the_slab's_gap_on_these_k_points_eV": 4.09}, "frozen_removal_energy": {"about": "The energy to take the kicked atoms far away with every atom frozen, theirs and the slab's, as single points on the r²SCAN structure. The slab and the free atoms are each neutral, and each the lowest that a few starting spins led to. The other methods start from r²SCAN's electronic states, and only rVV10 has long-range dispersion. Nothing relaxes, so it's more than a desorption energy.", "eV": {"r²SCAN": 23.22, "r²SCAN+rVV10": 23.54, "PBEsol": 23.21, "RPBE": 20.84, "HSE06": 23.45}, "the_methods": "agree that it costs energy", "spread_eV": 2.7, "spread_%_of_r²SCAN's": 11.6, "moments_in_r²SCAN_μB": {"free Hf": 2, "the slab that is left": 4.0}}, "trials_in_r²SCAN": [{"kick_eV": 17.41, "outcome": "the Hf turned back", "after_fs": 328, "steps_calculated": 227, "highest_rise_Å": 3.8, "drift_of_the_total_energy_%_of_the_kick": 3.7}, {"kick_eV": 18.37, "outcome": "HfBrO(OH) leaves", "after_fs": 493, "steps_calculated": 390, "highest_rise_Å": 5.97, "binding_that_remains_eV": 0.05, "spare_eV": 0.17, "drift_of_the_total_energy_%_of_the_kick": 5.3}, {"kick_eV": 19.14, "outcome": "HfBrO(OH) leaves", "after_fs": 345, "steps_calculated": 244, "highest_rise_Å": 5.94, "binding_that_remains_eV": 0.08, "spare_eV": 1.39, "drift_of_the_total_energy_%_of_the_kick": 3.4}, {"kick_eV": 21.05, "outcome": "HfBrO(OH) leaves", "after_fs": 255, "steps_calculated": 176, "highest_rise_Å": 5.93, "kinetic_energy_along_the_normal_eV": 3.89, "binding_that_remains_eV": 0.09, "spare_eV": 3.56, "drift_of_the_total_energy_%_of_the_kick": 3.1}, {"kick_eV": 32.81, "outcome": "HfO(OH)Br leaves, and is so stretched that it may come apart", "after_fs": 189, "steps_calculated": 160, "highest_rise_Å": 7.29, "kinetic_energy_along_the_normal_eV": 13.05, "binding_that_remains_eV": 0.23, "spare_eV": 12.54, "gained_by_changes_of_spin_state_eV": 0.01, "drift_of_the_total_energy_%_of_the_kick": 1.7}], "the_slowest_flight_that_left": {"about": "In r²SCAN, after the kick of 18.37 eV. The rise, the kinetic energy and the pull are along the normal, for the centre of mass of the kicked atoms with any ligands that hung on them, less any that have broken away. Their moment is that within the PAW spheres, which hold only part of it.", "columns": ["fs", "rise_Å", "kinetic_energy_eV", "the_cell's_potential_energy_eV", "pull_back_eV_per_Å", "moment_μB"], "rows": [[11.8, 0.52, 16.79, 1.34, 5.14, 0.0], [23.8, 1.01, 14.11, 2.75, 5.63, 0.0], [37.3, 1.51, 11.2, 4.83, 6.03, 0.0], [53.8, 2.03, 7.83, 6.82, 6.87, 0.0], [73.3, 2.53, 4.43, 9.24, 6.22, 0.0], [98.8, 3.0, 2.28, 11.36, 3.76, 0.0], [139.3, 3.51, 1.18, 12.9, 0.68, 0.0], [187.3, 4.0, 0.84, 13.66, 0.45, 0.0], [244.3, 4.5, 0.33, 12.02, 3.44, 0.0], [344.51, 5.0, 0.29, 13.33, 2.85, 0.0], [407.65, 5.51, 0.82, 13.68, 2.46, 0.0]], "hardest_pull_eV_per_Å": 7.04, "at_a_rise_of_Å": 2.16, "as_HfBrO(OH)_comes_clear": {"angle_from_the_normal_deg": 33, "kinetic_energy_of_its_sideways_motion_eV": 0.16, "kinetic_energy_of_its_rotation_and_vibration_eV": 1.43, "kinetic_energy_of_the_slab_eV": 2.26, "largest_move_of_an_atom_of_the_slab_Å": 2.15}}, "least_energy_of_a_particle_that_could_give_the_kick": {"about": "By the kinematics of one elastic head-on collision, from the r²SCAN threshold. They hold only for one direct hit from behind the atom, as by an electron that has crossed a thin foil, and aren't thresholds for a plasma's ions.", "an_ion_eV": {"He": 208.0, "Ne": 49.0, "Ar": 29.9, "Kr": 20.6, "Xe": 18.3}, "an_electron_keV": 811.0}, "tests_of_the_method": {"The frozen removal energy in r²SCAN on a shifted 2×2 mesh": {"eV": 23.21, "difference_eV": -0.01, "difference_%": 0.0}}, "structure": {"about": "In Å, with atoms counted from 0.", "cell": [[11.045, 0.0, 0.0], [-0.301, 10.819, 0.0], [0.0, 0.0, 25.7]], "symbols": ["O", "O", "O", "Hf", "Hf", "O", "O", "O", "Hf", "O", "Hf", "Hf", "O", "O", "O", "O", "O", "Hf", "O", "Hf", "Hf", "O", "O", "O", "O", "O", "O", "Hf", "O", "O", "Hf", "O", "Hf", "Hf", "O", "Hf", "O", "O", "O", "Hf", "O", "H", "H", "O", "H", "H", "O", "H", "H", "O", "Hf", "O", "O", "O", "O", "O", "Hf", "Hf", "O", "O", "Hf", "O", "O", "Hf", "O", "O", "O", "O", "Hf", "O", "Hf", "O", "Hf", "O", "O", "O", "O", "Hf", "O", "Hf", "O", "Hf", "Hf", "O", "O", "O", "O", "Hf", "O", "O", "O", "O", "Hf", "H", "Br", "Br", "H", "H", "Br"], "positions": [[4.261, 1.958, 4.916], [9.528, 8.735, 4.066], [10.165, 4.413, 4.75], [1.026, 4.792, 4.981], [-0.088, 9.996, 4.558], [4.146, 7.474, 2.655], [6.901, 8.256, 4.61], [1.971, 3.436, 3.627], [3.057, 7.979, 4.209], [5.046, 4.194, 6.951], [2.333, 1.742, 4.914], [5.618, 2.347, 6.356], [9.872, 0.572, 5.287], [7.57, 2.533, 5.751], [1.544, 9.102, 3.87], [0.983, 5.385, 6.872], [2.018, 6.307, 4.3], [8.725, 8.243, 5.782], [9.403, 6.454, 6.39], [8.717, 4.309, 6.109], [5.617, 9.168, 6.042], [10.53, 9.066, 6.431], [4.279, 2.08, 8.061], [5.564, 0.263, 6.567], [1.72, 0.124, 5.932], [3.958, 7.954, 6.117], [6.887, 7.56, 6.973], [8.797, 1.012, 6.78], [7.66, 9.826, 6.836], [9.74, 2.813, 7.216], [-0.152, 6.857, 7.828], [7.726, 4.499, 7.956], [0.732, 10.249, 7.7], [0.517, 3.438, 7.92], [1.548, 3.061, 6.13], [6.206, 5.764, 7.69], [1.466, 8.172, 7.661], [6.846, 1.814, 8.203], [5.192, 9.052, 8.168], [3.387, 7.977, 8.179], [6.962, 5.309, 5.578], [6.879, 6.044, 4.958], [6.892, 8.544, 3.691], [1.034, 0.885, 3.479], [0.503, 1.544, 3.021], [2.618, 3.776, 3.006], [4.565, 9.685, 4.312], [4.377, 10.627, 4.22], [3.936, 6.808, 2.0], [4.218, 6.115, 8.339], [4.046, 3.971, 8.832], [9.406, 8.068, 8.844], [9.96, 0.153, 8.226], [10.323, 5.041, 8.611], [5.747, 4.342, 9.944], [2.777, 10.142, 8.541], [5.242, 0.319, 8.657], [7.389, 8.72, 8.764], [0.962, 1.47, 8.328], [3.895, 2.871, 10.892], [7.446, 3.1, 9.631], [-0.041, 3.117, 10.189], [0.468, 6.812, 9.911], [4.848, 4.699, 11.907], [6.78, 6.859, 9.39], [0.428, 9.874, 9.707], [4.361, 0.203, 10.466], [6.723, 10.426, 9.579], [10.741, 1.03, 9.948], [8.372, 4.682, 10.718], [10.354, 5.101, 10.594], [8.827, 1.734, 10.174], [2.245, 10.055, 10.692], [2.109, 3.864, 9.129], [6.447, 1.808, 10.929], [7.917, 8.625, 10.946], [3.025, 8.106, 10.235], [10.179, 8.581, 10.773], [6.209, 6.004, 12.337], [7.612, 6.575, 11.162], [5.587, 3.116, 13.034], [7.596, 11.078, 11.3], [4.778, 1.359, 12.035], [1.546, 1.181, 11.008], [9.578, 10.477, 11.277], [6.242, -0.102, 12.595], [0.931, 4.958, 11.777], [1.864, 3.204, 11.098], [9.598, 6.769, 11.624], [3.321, 5.328, 10.841], [3.092, 10.612, 12.618], [0.99, 8.581, 11.823], [1.96, 6.806, 11.368], [5.94, -0.943, 12.962], [3.367, 6.576, 13.639], [2.652, 2.842, 13.656], [6.549, 3.015, 13.229], [2.806, -0.178, 13.384], [8.346, 12.672, 13.397]], "held_atoms": [0, 1, 2, 3, 4, 5, 6, 7, 8, 9, 10, 11, 12, 13, 14, 15, 16, 17, 18, 19, 20, 21, 22, 23, 24, 25, 26, 27, 28, 29, 30, 31, 32, 33, 34, 35, 36, 37, 38, 39, 40, 41, 42, 43, 44, 45, 46, 47, 48], "kicked_atoms": [63], "direction_of_the_kick": [0, 0, 1], "moves_of_over_0.2_Å_by_the_end_of_the_trial_at_18.37_eV": {"O 54": [0.06, -0.01, -0.4], "O 55": [-0.05, 0.24, 0.12], "O 59": [-0.07, -0.17, -0.36], "Hf 63": [-0.79, 0.79, 5.97], "O 66": [0.19, -0.17, 0.17], "Hf 72": [0.06, 0.29, 0.2], "O 73": [-0.07, 0.35, -0.09], "O 74": [0.14, 0.17, 0.13], "O 75": [-0.2, -0.07, 0.1], "O 78": [-1.43, 0.0, 4.12], "O 80": [-2.12, 0.61, 3.79], "Hf 81": [-0.06, 0.22, 0.06], "Hf 82": [0.07, 0.3, -0.19], "O 85": [0.06, 0.26, 0.07], "O 86": [-0.15, -0.03, 0.21], "Hf 87": [-0.04, 0.3, -0.24], "O 89": [-0.27, -0.16, 0.13], "O 90": [-0.07, 0.38, 0.08], "O 91": [0.09, 0.07, 0.18], "H 93": [0.73, 1.29, 0.58], "Br 94": [-1.85, -0.23, 5.64], "Br 95": [2.07, 0.57, -0.15], "H 96": [-4.04, 0.77, 3.79], "H 97": [-0.03, 0.23, 0.1], "Br 98": [0.17, -0.37, 0.3]}}, "run_times": ["r²SCAN relaxation in VASP (99 atoms): 914 s on 16 vCPUs (Intel Xeon).", "single point in VASP (r²SCAN), 8 runs (94 to 99 atoms): 124 to 3,566 s each on 16 vCPUs (AMD EPYC, Intel Xeon).", "single points of a free atom or molecule in VASP, in several spin states (r²SCAN), 5 runs (1 to 5 atoms): 186 to 712 s each on 16 vCPUs (AMD EPYC, Intel Xeon).", "a leg of a r²SCAN trajectory in VASP, 22 runs (99 atoms): 1,256 to 5,178 s each on 16 vCPUs (AMD EPYC, Intel Xeon).", "single points in VASP (r²SCAN, r²SCAN+rVV10, PBEsol, RPBE), 2 runs (98 to 99 atoms): 279 to 2,037 s each on 16 vCPUs (AMD EPYC, Intel Xeon).", "single points of a free atom or molecule in VASP, in several spin states (r²SCAN, r²SCAN+rVV10, PBEsol, RPBE) (1 atoms): 642 s on 16 vCPUs (AMD EPYC).", "r²SCAN single point in VASP, with Bader's charges by critic2 (99 atoms): 139 s on 16 vCPUs (AMD EPYC).", "single points in VASP (r²SCAN, HSE06), 2 runs (98 to 99 atoms): 936 to 2,209 s each on 16 vCPUs (AMD EPYC, Intel Xeon).", "single points of a free atom or molecule in VASP, in several spin states (r²SCAN, HSE06) (1 atoms): 798 s on 16 vCPUs (Intel Xeon)."]}